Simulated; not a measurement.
{"series": "Crystals of M(C13H19)2 (C13H19 is C=C(C)[CH-]C1=CCC2CC1C2(C)C)", "what_changes": "the metal M, or the crystal's form", "about": "These values are gathered from the members' own records, and the series may have further members that aren't given here. A pair of members is compared in the methods that have both. The methods disagree on it if two put it in opposite orders, each by more than any stated margin, and it's otherwise too close to tell if one is within that margin. Signs are counted likewise. A percentage is null where the mean size is within the margin. Agreement between methods doesn't show that they're right.", "quantities": [{"quantity": "the static energy of sublimation, in kJ/mol", "methods_and_checks": ["Plane-wave PAW DFT in VASP 6.6.1, at 520 eV, without spin–orbit coupling. rev-vdW-DF2 relaxed the crystal, with its cell and in its starting symmetry unless a mode at Γ proved clearly unstable, and the free molecule. r²SCAN-D4, r²SCAN+rVV10 and, in all but the dearest crystals, PBE0-D4 are single points on those structures. The compound is taken to stay this crystal and to evaporate whole: melting, other crystal forms, the loss of a ligand and decomposition weren't calculated, so a value doesn't show that it can be sublimed. In a check against measurements, rev-vdW-DF2 met our marks for enthalpies and temperatures, but missed our mark for changes between like compounds. They're mostly halides, carbonyls, cyclopentadienyls and β-diketonates, with no amide or alkoxide. Some vibrations, single points and gases' shapes were redone after its first scores. On 69 measured crystals the enthalpy's mean error was 13% in rev-vdW-DF2, 13% in r²SCAN-D4, 19% in r²SCAN+rVV10 and 11% in PBE0-D4, with biases of +8%, +3%, +17% and +3%. Part of that is the measurements', as two of one compound differ by 13% on average, in the 39 that have several. In rev-vdW-DF2 the change between 92 like pairs was off by 14 kJ/mol (81% of its mean size), with the right sign in 40 of the 53 changes of 10 kJ/mol or more. On 29, the kelvins at which a measured pressure is reached were off by 8%, 12%, 8% and 12%, in that order of methods, and the pressures by a mean 1.0, 1.6, 1.0 and 1.7 powers of ten. For the 16 metal-organics, hypothetical packings included, log10 of the calculated pressure over the measured one averaged +1.2, +1.9, +0.1 and +2.4, and 9 M(acac)3's entropies of sublimation were 12 to 20% too high, which r²SCAN+rVV10's high enthalpies offset. Hypothetical packings were off by 24% in 25 enthalpies and 15% in 6 temperatures, in rev-vdW-DF2. The worst temperature, ZrBr4's, was off by -44%."], "members": [{"member": "Ti(C13H19)2 in P2_12_12_1, COD 4080015", "rev-vdW-DF2": 138.1, "r²SCAN-D4": 116.8, "r²SCAN+rVV10": 140.8, "PBE0-D4": 110.2}, {"member": "V(C13H19)2 in P2_12_12_1, COD 4080016", "rev-vdW-DF2": 136.6, "r²SCAN-D4": 116.4, "r²SCAN+rVV10": 139.9}, {"member": "Cr(C13H19)2 in P2_12_12_1, COD 4080017", "rev-vdW-DF2": 134.4, "r²SCAN-D4": 114.4, "r²SCAN+rVV10": 137.4}, {"member": "Fe(C13H19)2 in P2_1, COD 4080018", "rev-vdW-DF2": 131.7, "r²SCAN-D4": 113.3, "r²SCAN+rVV10": 135.6, "PBE0-D4": 107.2}, {"member": "Ru(C13H19)2 in P2_1, hypothetical, packed as its analogue in COD 4080018", "rev-vdW-DF2": 134.8, "r²SCAN-D4": 117.3, "r²SCAN+rVV10": 140.3, "PBE0-D4": 111.0}], "agreement": {"margin": 2.0, "all methods": {"on_each_member's_sign": {"agree": 5, "disagree": 0}, "on_each_pair's_order": {"agree": 4, "disagree": 0, "too_close_to_tell": 6}}, "r²SCAN-D4 against rev-vdW-DF2": {"on_each_member's_sign": {"agree": 5, "disagree": 0}, "on_each_pair's_order": {"agree": 4, "disagree": 0, "too_close_to_tell": 6}, "mean_difference": -19.5, "mean_absolute_difference_as_percent_of_the_mean_size": 14.4, "mean_absolute_difference_in_changes_between_members_as_percent_of_their_mean_size": 62.7}, "r²SCAN+rVV10 against rev-vdW-DF2": {"on_each_member's_sign": {"agree": 5, "disagree": 0}, "on_each_pair's_order": {"agree": 5, "disagree": 0, "too_close_to_tell": 5}, "mean_difference": 3.68, "mean_absolute_difference_as_percent_of_the_mean_size": 2.7, "mean_absolute_difference_in_changes_between_members_as_percent_of_their_mean_size": 43.3}, "PBE0-D4 against rev-vdW-DF2": {"on_each_member's_sign": {"agree": 3, "disagree": 0}, "on_each_pair's_order": {"agree": 2, "disagree": 0, "too_close_to_tell": 1}, "mean_difference": -25.4, "mean_absolute_difference_as_percent_of_the_mean_size": 18.8, "mean_absolute_difference_in_changes_between_members_as_percent_of_their_mean_size": 64.1}}}]}